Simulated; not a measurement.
{"formula": "C6H18Cl4P2Si", "space_group": "P2_1/c", "property": "effective masses", "method": {"name": "r²SCAN+rVV10 without spin–orbit coupling or phonons, as the bare bands' conductivity masses, averaged over each edge's carriers at 300 K", "program": "The DFT code and BoltzTraP2 26.3.1"}, "notes": ["A carrier's mass is the harmonic mean over directions.", "The distance to the next band is the least at one k-point, among the states within 0.1 eV of the edge.", "A density-of-states mass gives the effective density of states at 300 K, and can lie under the conductivity mass where a band isn't parabolic.", "Values are capped at 50 mₑ. A heavier mass is only rough, and the interpolation's noise can make it far too light.", "Coordinates of k are in the reciprocal axes of the conventional cell.", "The remaining notes are on the crystal's structure and ground state.", "In a crystal of molecules, the gap in r²SCAN+rVV10 was typically 35 to 45% narrower than by G₀W₀ in our tests."], "caution": "Some of these results are doubtful; see the notes after them.", "structure": {"cell": {"a": 6.467, "b": 8.185, "c": 12.97, "beta": 101.86}, "sites": [["Si", "2a", 0, 0, 0], ["C", "4e", -0.0018, 0.1367, 0.635], ["C", "4e", 0.3328, 0.1476, 0.2284], ["C", "4e", 0.3573, 0.1766, 0.5379], ["P", "4e", 0.1791, 0.2125, 0.1029], ["H", "4e", 0.0756, 0.6839, 0.8028], ["H", "4e", 0.0864, 0.0259, 0.6625], ["H", "4e", 0.1222, 0.6109, 0.935], ["H", "4e", 0.2302, 0.0786, 0.2695], ["H", "4e", 0.2728, 0.1417, 0.4594], ["H", "4e", 0.3943, 0.2546, 0.275], ["H", "4e", 0.4124, 0.0672, 0.5837], ["H", "4e", 0.4624, 0.0702, 0.216], ["H", "4e", 0.4903, 0.2541, 0.5303], ["Cl", "4e", 0.1845, 0.6928, 0.6039], ["Cl", "4e", 0.2344, 0.5036, 0.3961]], "relaxed_in": "r²SCAN+rVV10", "starting_structure": "a measured one from the Crystallography Open Database"}, "values": {"electron_mass_mₑ": 3.0, "electron_masses_by_direction_mₑ": {"along b": 1.1, "at 17° from [101]": 14, "at 21° from [10−1]": "over 50"}, "electron_density_of_states_mass_mₑ": 9.9, "effective_density_of_conduction_states_at_300_K_per_cm3": 7.8e+20, "conduction_bottom_at": "zone-boundary point k = (0.5, 0.5, 0)", "distance_to_the_next_conduction_band_eV": 0.0, "hole_mass_mₑ": 46, "hole_masses_by_direction_mₑ": {"at 2° from a": 30, "at 2° from the normal to the ab plane": "over 50", "along b": "over 50"}, "hole_density_of_states_mass_mₑ": 24, "effective_density_of_valence_states_at_300_K_per_cm3": 2.9e+21, "valence_top_at": "zone-boundary point k = (0.5, 0.5, 0)", "distance_to_the_next_valence_band_eV": 0.0}, "ground_state": {"method": "r²SCAN+rVV10", "program": "dft", "energy_above_hull_meV_per_atom": 3, "magnetic_order": "none"}, "notes_on_the_results": {"notes": ["Electrons, whose edge lies at the zone-boundary point k = (0.5, 0.5, 0): 1.10 mₑ along b, 14.1 at 17° from [101] and 65 at 21° from [10−1], with a harmonic mean of 3.01. Their density-of-states mass, with all bands and valleys, is 9.86 mₑ. Two bands meet at the edge, to within 5 meV.", "Holes, whose edge lies at the zone-boundary point k = (0.5, 0.5, 0): 30.2 mₑ at 2° from a, 60 at 2° from the normal to the ab plane and 62 along b, with a harmonic mean of 45.5. Their density-of-states mass, with all bands and valleys, is 23.8 mₑ. At the edge's own wavevector, the next band lies 0.01 eV lower. Among the states within 0.1 eV of the edge, that vertical distance falls to zero.", "HSE06 puts the conduction bottom at zone-boundary point k = (0, 0.5, 0), so the electrons' masses may differ from these.", "HSE06 puts the valence top at zone-boundary point k = (0, 0.5, 0), so the holes' masses may differ from these."], "on_the_method": {"known_error": "We have no test on crystals of molecules or on bands as narrow as its electrons' and holes', whose masses depend strongly on the functional, and whose real carriers often hop as small polarons."}}, "run_times": {"this_property": ["r²SCAN+rVV10 single point with band energies, 6 runs (62 atoms, 16 k-points): from 8 s (bands at 2 k-points) to 61 s (bands at 320 k-points) on 16 vCPUs (AMD EPYC), summing to 3.4 min.", "BoltzTraP2, band interpolation and Boltzmann transport (62 atoms, 8 bands, 433 irreducible k-points): 3 s on 4 vCPUs (AMD EPYC).", "Together these used 54 vCPU-minutes."]}}